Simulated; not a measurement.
{"formula": "Cs2CuPdO4", "space_group": "Amm2", "property": "band gap", "method": {"name": "HSE06, without phonons or spin–orbit coupling", "program": "dft", "known_error": "In our one test on a magnet of a 4d or 5d metal HSE06's gap was about 2 eV wider than the measured one, and in 44 magnetic insulators of 3d metals it missed by 0.7 eV on average."}, "notes": ["Whether the gap is direct is judged in the zone of the magnetic cell, which is 4 times as large as the crystal's primitive cell and folds its bands.", "The remaining notes are on the crystal's structure and ground state.", "r²SCAN binds monovalent Cu in oxides too weakly against divalent Cu and the metal, by about 0.1 eV for each Cu atom in our test against measurement. So it makes Cu₂O unstable against CuO and Cu, though the real one is stable.", "r²SCAN can choose the wrong magnetic order, or give one to a crystal that really has none."], "caution": "Some of these results are doubtful; see the notes after them.", "structure": {"cell": {"a": 5.703, "b": 5.275, "c": 12.281}, "sites": [["Cs", "2a", 0, 0, 0], ["Cs", "2b", 0.5, 0, 0.3742], ["Cu", "2a", 0, 0, 0.6857], ["Pd", "2b", 0.5, 0, 0.6818], ["O", "4c", 0.2286, 0, 0.5823], ["O", "4c", 0.2356, 0, 0.7855]], "relaxed_in": "r²SCAN", "starting_structure": "a calculated one from the Open Quantum Materials Database"}, "values": {"band_gap_eV": 1.57, "gap_type": "indirect", "least_direct_gap_eV": 1.6, "sizes_of_the_largest_moments_within_atomic_spheres_μB": {"Pd": 0.43, "O": 0.23}}, "ground_state": {"method": "r²SCAN", "program": "dft", "energy_above_hull_meV_per_atom": 51, "band_gap_eV": 0.29, "magnetic_order": "antiferromagnetic"}, "notes_on_the_results": {"notes": ["HSE06 can hold up moments and open a false gap in a compound of a 4d or 5d metal that is really a metal, as many ruthenates and molybdates are.", "The remaining notes are on the crystal's structure and ground state.", "In its magnetic order, a distortion shifts atoms by up to 0.08 Å, which is averaged out in the structure that is given."]}, "run_times": {"this_property": ["HSE06 single point with band energies, 2 runs (32 atoms, 12 k-points, spin-polarised): 3.7 min (bands at 7 k-points) and 5.0 min (bands at 13 k-points) on 32 vCPUs (Intel Xeon)."]}}